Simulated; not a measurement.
{"formula": "Tl2NiI2Cl2", "space_group": "Fmmm", "property": "band gap", "method": {"name": "HSE06, without phonons or spin–orbit coupling, but for the values that name the coupling", "program": "dft", "known_error": "In our tests on 44 magnetic insulators of 3d metals, HSE06 missed the measured gap, mostly an edge of absorption, by 0.7 eV on average, and was usually too wide."}, "notes": ["Those differ slightly, which adds to the error of any difference between the runs, and can by itself fail a check.", "Whether the gap is direct is judged in the zone of the magnetic cell, which is twice as large as the crystal's primitive cell and folds its bands.", "That is with the moments along c, and is only an estimate, since a magnet's band edges may be other states in the two methods.", "The remaining notes are on the crystal's structure and ground state.", "r²SCAN+U+rVV10 can choose the wrong magnetic order, or give one to a crystal that really has none."], "values": {"band_gap_eV": 1.67, "gap_type": "direct", "least_direct_gap_eV": 1.67, "band_gap_with_spin_orbit_eV": 1.51, "sizes_of_the_largest_moments_within_atomic_spheres_μB": {"Ni": 1.64}}, "structure": {"cell": {"a": 8.362, "b": 9.547, "c": 11.622}, "sites": [["Tl", "8f", 0.25, 0.25, 0.25], ["Ni", "4a", 0, 0, 0], ["I", "8h", 0, 0.2853, 0], ["Cl", "8i", 0, 0, 0.1964]], "relaxed_in": "r²SCAN+U+rVV10 (U = 2.4 eV on Ni)", "starting_structure": "a calculated one from the Alexandria database"}, "ground_state": {"method": "r²SCAN+U+rVV10", "program": "dft", "energy_above_hull_meV_per_atom": 167, "band_gap_eV": 1.02, "band_gap_with_spin_orbit_eV": 0.86, "magnetic_order": "antiferromagnetic"}, "notes_on_the_results": {"notes": ["HSE06 was started in more than one way, since it can stay in whichever state of an open shell it begins with.", "The run that is given began from the r²SCAN+U+rVV10 ground state's filling of the orbitals, with a U on the d or f orbitals in its semilocal first stage alone.", "It ends 26 meV per atom below the state that HSE06 reaches from r²SCAN+U+rVV10's moments alone, on the same structure.", "The gap with spin–orbit coupling is HSE06's, less the 0.16 eV that the coupling takes from the gap in r²SCAN+U+rVV10 on this structure."]}, "run_times": {"this_property": ["HSE06 single point with band energies (14 atoms, 3×3×3 k-mesh, bands at 6 k-points, spin-polarised): 2.1 min on 16 vCPUs (Intel Xeon).", "PBEsol+U single point (14 atoms, 8 k-points, spin-polarised): 10 s on 4 vCPUs (Intel Xeon).", "HSE06 single point (14 atoms, 3×3×3 k-mesh, spin-polarised): 3.7 min on 16 vCPUs (Intel Xeon).", "HSE06 single point with band energies (14 atoms, 3×3×3 k-mesh, bands at 6 k-points, spin-polarised): 8.0 min on 16 vCPUs (Intel Xeon).", "HSE06 single point with band energies (14 atoms, 3×3×3 k-mesh, bands at 6 k-points, spin-polarised): 5.2 min on 32 vCPUs (Intel Xeon).", "Together these used 6.4 vCPU-hours."]}}